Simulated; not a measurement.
{"material": "Pd(111) on LiTaO₃(10−10) (lithium niobate structure)", "family": "metal films on oxides and halides", "design": {"metal": "Pd(111)", "substrate": "LiTaO3(10-10)"}, "interface": "Pd(111) on LiTaO₃(10−10) (lithium niobate structure)", "metal_structure": "fcc", "model": "A clean film on a clean face, at 0 K. It is strained to a common cell with at least six of its atoms to a layer, and never to a smaller one or a multiple of that, even where the two lattices match, so it usually meets the face at many different sites. The work of adhesion is the work to part them, or twice the metal's surface energy if that is less. The contact angle follows from it by the Young–Dupré equation.", "method": "r²SCAN+rVV10 with PAW at 450 eV, in the DFT code. The learned potential PET-MAD searched for the face's reconstruction and the film's placing, and DFT relaxed the lowest that it found, with the ceramic's lower half held and the film's outer layers rigid. There is no dipole correction. Each material's crystal and surface energy, and an insulator's band edges, were calculated once beforehand, and aren't among this design's timed runs.", "check_against_measurements": {"summary": "The work of adhesion was compared with published wetting, mostly read at second hand (Harding 1970, Ogino 1973, Li 1992, Gladkikh 2015, and others). Nearly all is of liquid drops, whose works were divided by 0.78, the median ratio of the liquids' measured tensions to the calculated surface energies. On 46 pairs, changes were 0.73 J/m² off, against 0.84 for predicting none, but changes of substrate alone were no better than predicting none, and Fe, Co and Ni on silica came out about 1 J/m² too low. So the least change is supported only for a change of metal. A single contact angle, fitted to all pairs, does better, at 0.60. Pairs that reacted in the laboratory were left out, though some are allowed here, such as Ti on MgO. The angle was not scored, and the height and the barrier are unchecked. Three pairs that were found later, on Y₂O₃ and BaTiO₃, were missed by 0.4 to 0.6 J/m², and leave those figures nearly as they are. Only 16 of the listed crystals were compared, so the rest are unchecked, as are films of Sb, Bi and compounds.", "properties": {"work of adhesion": {"bar": "missed, with an error in a change of 0.73 J/m² where at most 0.45 was allowed, and 73% of signs right where 80% were needed", "least_change_taken_as_resolved": "0.8 J/m²"}}, "failed": {"a work of adhesion's change between two substrates": "an error in a change of 0.68 J/m², against a bar of 0.45 and 0.60 for predicting no change"}}, "warnings": ["There is no Hubbard U, and no spin unless the metal is a magnet, so electrons that pass to the oxide's cations are poorly described."], "work_of_adhesion_J_per_m2": 1.06, "work_to_part_J_per_m2": 1.06, "work_to_part_before_sides_relax_J_per_m2": 1.62, "work_to_part_by_PET_MAD_J_per_m2": 0.63, "given_back_as_sides_relax_J_per_m2": {"film": 0.03, "ceramic": 0.53}, "contact_angle_degrees": 116, "metal_surface_energy_J_per_m2": 1.89, "ceramic_surface_energy_mean_of_both_faces_J_per_m2": 1.66, "first_layer_above_highest_ceramic_atom_angstrom": 1.91, "first_layer_to_nearest_ceramic_atom": {"Pd–O": {"least_angstrom": 2.07, "mean_angstrom": 2.6, "film_atoms": 22, "film_atoms_near_the_least": 7, "near_means_within_angstrom": 0.35}, "Pd–Li": {"least_angstrom": 2.6, "mean_angstrom": 3.26, "film_atoms": 22, "film_atoms_near_the_least": 8, "near_means_within_angstrom": 0.35}, "Pd–Ta": {"least_angstrom": 2.57, "mean_angstrom": 3.38, "film_atoms": 22, "film_atoms_near_the_least": 6, "near_means_within_angstrom": 0.35}}, "in_the_top_angstrom_of_a_cell_of_the_bare_face": "4 O and 2 Li", "area_angstrom2": 140.8, "film_principal_strains": [0.0395, -0.061], "angle_as_laid_between_film_shortest_in_plane_bond_and_face_shortest_repeat_degrees": 12.6, "k_mesh": [3, 2, 1], "electron_barrier_with_HSE06_edges_eV": 2.1, "ceramic_HSE06_gap_on_its_mesh_eV": 5.48, "barrier_range_over_the_middle_atoms_eV": 1.34, "barrier_definition": "The bulk's HSE06 conduction edge, lined up on the electrostatic potential at the slab's middle atoms, less the slab's r²SCAN+rVV10 Fermi level. The range is the span of those atoms' line-ups. That span is between single sites of a thin, relaxed slab, and isn't the mean's error. In 173 test designs the innermost atoms alone moved the mean by at most about 0.25 eV.", "bulk_HSE06_and_r2SCAN_edges_seconds_on_16_CPUs": 25, "crystals": ["LiTaO₃ is indexed in R3c, with a = 5.116 Å, c = 13.763 Å, as DFT relaxed it. It started from the Crystallography Open Database's entry 2101846, which PET-MAD relaxed first."], "structure_relaxed_by_PET_MAD": {"cell_angstrom": [[-3.565, 9.59, 0.0], [-12.901, -4.795, 0.0], [0.0, 0.0, 28.455]], "elements": ["O", "O", "O", "O", "O", "O", "O", "O", "Li", "Li", "Li", "Li", "Ta", "Ta", "Ta", "Ta", "O", "O", "O", "O", "O", "O", "O", "O", "O", "O", "O", "O", "Li", "Li", "Li", "Li", "Ta", "Ta", "Ta", "Ta", "O", "O", "O", "O", "O", "O", "O", "O", "O", "O", "O", "O", "Li", "Li", "Li", "Li", "Ta", "Ta", "Ta", "Ta", "O", "O", "O", "O", "O", "O", "O", "O", "O", "O", "O", "O", "Li", "Li", "Li", "Li", "Ta", "Ta", "Ta", "Ta", "O", "O", "O", "O", "O", "O", "O", "O", "O", "O", "O", "O", "Li", "Li", "Li", "Li", "Ta", "Ta", "Ta", "Ta", "O", "O", "O", "O", "O", "O", "O", "O", "O", "O", "O", "O", "Li", "Li", "Li", "Li", "Ta", "Ta", "Ta", "Ta", "O", "O", "O", "O", "Pd", "Pd", "Pd", "Pd", "Pd", "Pd", "Pd", "Pd", "Pd", "Pd", "Pd", "Pd", "Pd", "Pd", "Pd", "Pd", "Pd", "Pd", "Pd", "Pd", "Pd", "Pd", "Pd", "Pd", "Pd", "Pd", "Pd", "Pd", "Pd", "Pd", "Pd", "Pd", "Pd", "Pd", "Pd", "Pd", "Pd", "Pd", "Pd", "Pd", "Pd", "Pd", "Pd", "Pd", "Pd", "Pd", "Pd", "Pd", "Pd", "Pd", "Pd", "Pd", "Pd", "Pd", "Pd", "Pd", "Pd", "Pd", "Pd", "Pd", "Pd", "Pd", "Pd", "Pd", "Pd", "Pd", "Pd", "Pd", "Pd", "Pd", "Pd", "Pd", "Pd", "Pd", "Pd", "Pd", "Pd", "Pd", "Pd", "Pd", "Pd", "Pd", "Pd", "Pd", "Pd", "Pd", "Pd", "Pd"], "positions_angstrom": [[-14.288, -0.324, 5.5], [-16.07, 4.471, 5.5], [-6.363, -1.895, 5.5], [-8.145, 2.9, 5.5], [-5.072, 1.772, 6.428], [-6.854, 6.567, 6.428], [-10.917, -2.257, 6.429], [-12.699, 2.538, 6.429], [-4.537, -1.643, 6.149], [-6.32, 3.152, 6.149], [-14.524, 5.474, 6.149], [-12.741, 0.679, 6.149], [-10.691, 6.73, 6.781], [-8.908, 1.935, 6.781], [-0.813, -0.092, 6.781], [-2.596, 4.704, 6.781], [-9.426, 0.166, 6.499], [-11.209, 4.961, 6.499], [-2.361, 0.91, 6.499], [-4.143, 5.705, 6.499], [-8.408, -1.944, 7.792], [-10.19, 2.851, 7.792], [-2.968, 3.173, 7.793], [-4.751, 7.968, 7.793], [-12.737, -3.861, 8.012], [-14.519, 0.934, 8.012], [-7.499, 1.798, 8.012], [-9.281, 6.593, 8.012], [-1.18, 2.362, 8.211], [-2.962, 7.157, 8.211], [-7.583, -0.162, 8.21], [-9.366, 4.633, 8.21], [-3.961, 1.321, 7.727], [-5.744, 6.116, 7.727], [-10.369, -1.19, 7.727], [-12.152, 3.605, 7.727], [-4.291, -0.567, 7.999], [-6.073, 4.228, 7.999], [-11.852, 0.025, 8.0], [-13.634, 4.82, 8.0], [-5.011, 1.967, 9.244], [-6.793, 6.762, 9.244], [-10.742, -2.364, 9.244], [-12.524, 2.431, 9.244], [-9.138, 0.026, 9.415], [-10.92, 4.821, 9.415], [-2.234, 1.204, 9.415], [-4.017, 5.999, 9.415], [-8.635, -3.21, 9.463], [-10.417, 1.586, 9.463], [-2.185, -0.812, 9.463], [-3.967, 3.983, 9.463], [-11.43, -4.249, 9.463], [-13.212, 0.546, 9.463], [-4.98, -1.851, 9.463], [-6.762, 2.944, 9.463], [-13.529, -1.327, 9.662], [-15.312, 3.468, 9.662], [-6.443, -0.639, 9.662], [-8.226, 4.156, 9.662], [-12.706, -3.631, 10.778], [-14.501, 1.139, 10.79], [-7.337, 1.66, 10.79], [-9.103, 6.441, 10.782], [-3.965, -0.824, 10.801], [-5.758, 3.97, 10.827], [-11.795, 0.423, 10.822], [-13.565, 5.235, 10.822], [-5.126, 0.765, 10.733], [-6.894, 5.585, 10.736], [-11.58, -1.526, 10.734], [-13.367, 3.28, 10.724], [-8.057, -0.251, 10.883], [-9.838, 4.557, 10.88], [-1.579, 2.097, 10.887], [-3.382, 6.919, 10.88], [-8.426, -2.12, 11.063], [-10.215, 2.678, 11.106], [-3.087, 3.297, 11.122], [-4.891, 8.084, 11.074], [-9.293, 0.39, 12.262], [-11.061, 5.182, 12.251], [-2.117, 0.841, 12.284], [-3.937, 5.65, 12.262], [-13.64, -1.569, 12.532], [-15.416, 3.326, 12.461], [-6.587, -0.57, 12.413], [-8.435, 4.192, 12.488], [-3.712, 9.591, 12.853], [-1.789, 4.872, 12.641], [-6.501, -2.488, 12.815], [-8.183, 2.275, 12.627], [-6.283, 8.537, 12.481], [-4.498, 3.762, 12.477], [-9.166, -3.352, 12.488], [-10.984, 1.424, 12.493], [-5.071, 1.805, 12.471], [-6.859, 6.581, 12.484], [-10.859, -2.247, 12.471], [-12.698, 2.514, 12.431], [-4.156, -0.63, 13.709], [-5.948, 4.156, 13.755], [-11.803, 0.156, 13.739], [-13.436, 4.932, 13.76], [-8.411, -2.255, 13.779], [-10.386, 2.497, 13.88], [-3.302, 3.415, 13.864], [-5.034, 8.208, 13.806], [-8.585, -0.339, 13.868], [-10.246, 4.377, 13.781], [-2.014, 2.001, 13.83], [-3.817, 6.708, 13.854], [-12.18, -1.774, 13.69], [-13.998, 3.042, 13.634], [-5.726, 0.539, 13.642], [-7.517, 5.323, 13.667], [-12.78, -3.491, 14.249], [-14.758, 1.363, 14.144], [-7.416, 1.26, 14.166], [-9.197, 6.045, 14.23], [-18.14, 5.619, 16.239], [-16.561, 3.223, 16.2], [-18.551, 10.44, 16.139], [-17.037, 8.042, 16.194], [-20.79, 5.647, 16.082], [-19.223, 3.206, 16.101], [-17.689, 0.841, 16.198], [-19.702, 8.052, 16.006], [-21.908, 3.255, 16.155], [-20.305, 0.807, 16.272], [-22.356, 8.043, 16.094], [-24.597, 3.141, 16.072], [-22.972, 0.823, 16.148], [-25.014, 8.021, 16.18], [-23.482, 5.617, 16.172], [-27.265, 3.211, 16.12], [-25.721, 0.759, 16.032], [-24.091, -1.624, 16.006], [-26.14, 5.603, 16.206], [-15.483, 5.616, 16.151], [-26.776, -1.591, 16.225], [-28.777, 5.591, 16.096], [-18.442, 7.17, 18.437], [-16.865, 4.75, 18.489], [-15.298, 2.359, 18.47], [-17.293, 9.562, 18.441], [-21.088, 7.153, 18.375], [-19.538, 4.756, 18.44], [-17.98, 2.348, 18.452], [-19.939, 9.534, 18.402], [-22.205, 4.762, 18.403], [-20.639, 2.371, 18.463], [-19.051, -0.07, 18.488], [-24.861, 4.707, 18.426], [-23.308, 2.352, 18.438], [-21.74, -0.053, 18.478], [-23.751, 7.134, 18.454], [-27.53, 4.738, 18.448], [-25.97, 2.319, 18.406], [-24.412, -0.06, 18.313], [-26.419, 7.144, 18.457], [-28.652, 2.356, 18.462], [-27.11, -0.024, 18.415], [-25.498, -2.455, 18.432], [-18.682, 8.674, 20.709], [-17.124, 6.277, 20.709], [-15.565, 3.879, 20.709], [-14.007, 1.482, 20.709], [-21.352, 8.674, 20.709], [-19.794, 6.277, 20.709], [-18.235, 3.879, 20.709], [-16.676, 1.482, 20.709], [-22.463, 6.277, 20.709], [-20.905, 3.879, 20.709], [-19.346, 1.482, 20.709], [-25.133, 6.277, 20.709], [-23.574, 3.879, 20.709], [-22.016, 1.482, 20.709], [-20.457, -0.916, 20.709], [-27.802, 6.277, 20.709], [-26.244, 3.879, 20.709], [-24.685, 1.482, 20.709], [-23.127, -0.916, 20.709], [-28.914, 3.879, 20.709], [-27.355, 1.482, 20.709], [-25.796, -0.916, 20.709], [-18.384, 5.478, 22.956], [-16.826, 3.08, 22.956], [-18.832, 10.273, 22.956], [-17.273, 7.875, 22.956], [-21.054, 5.478, 22.956], [-19.495, 3.08, 22.956], [-17.937, 0.683, 22.956], [-19.943, 7.875, 22.956], [-22.165, 3.08, 22.956], [-20.606, 0.683, 22.956], [-22.612, 7.875, 22.956], [-24.834, 3.08, 22.956], [-23.276, 0.683, 22.956], [-25.282, 7.875, 22.956], [-23.723, 5.478, 22.956], [-27.504, 3.08, 22.956], [-25.946, 0.683, 22.956], [-24.387, -1.715, 22.956], [-26.393, 5.478, 22.956], [-15.714, 5.478, 22.956], [-27.057, -1.715, 22.956], [-29.063, 5.478, 22.956]]}, "structure_relaxed_by_DFT": {"cell_angstrom": [[-3.565, 9.59, 0.0], [-12.901, -4.795, 0.0], [0.0, 0.0, 28.455]], "elements": ["O", "O", "O", "O", "O", "O", "O", "O", "Li", "Li", "Li", "Li", "Ta", "Ta", "Ta", "Ta", "O", "O", "O", "O", "O", "O", "O", "O", "O", "O", "O", "O", "Li", "Li", "Li", "Li", "Ta", "Ta", "Ta", "Ta", "O", "O", "O", "O", "O", "O", "O", "O", "O", "O", "O", "O", "Li", "Li", "Li", "Li", "Ta", "Ta", "Ta", "Ta", "O", "O", "O", "O", "O", "O", "O", "O", "O", "O", "O", "O", "Li", "Li", "Li", "Li", "Ta", "Ta", "Ta", "Ta", "O", "O", "O", "O", "O", "O", "O", "O", "O", "O", "O", "O", "Li", "Li", "Li", "Li", "Ta", "Ta", "Ta", "Ta", "O", "O", "O", "O", "O", "O", "O", "O", "O", "O", "O", "O", "Li", "Li", "Li", "Li", "Ta", "Ta", "Ta", "Ta", "O", "O", "O", "O", "Pd", "Pd", "Pd", "Pd", "Pd", "Pd", "Pd", "Pd", "Pd", "Pd", "Pd", "Pd", "Pd", "Pd", "Pd", "Pd", "Pd", "Pd", "Pd", "Pd", "Pd", "Pd", "Pd", "Pd", "Pd", "Pd", "Pd", "Pd", "Pd", "Pd", "Pd", "Pd", "Pd", "Pd", "Pd", "Pd", "Pd", "Pd", "Pd", "Pd", "Pd", "Pd", "Pd", "Pd", "Pd", "Pd", "Pd", "Pd", "Pd", "Pd", "Pd", "Pd", "Pd", "Pd", "Pd", "Pd", "Pd", "Pd", "Pd", "Pd", "Pd", "Pd", "Pd", "Pd", "Pd", "Pd", "Pd", "Pd", "Pd", "Pd", "Pd", "Pd", "Pd", "Pd", "Pd", "Pd", "Pd", "Pd", "Pd", "Pd", "Pd", "Pd", "Pd", "Pd", "Pd", "Pd", "Pd", "Pd"], "positions_angstrom": [[-14.288, -0.324, 5.5], [-16.07, 4.471, 5.5], [-6.363, -1.895, 5.5], [-8.145, 2.9, 5.5], [-5.072, 1.772, 6.428], [-6.854, 6.567, 6.428], [-10.917, -2.257, 6.429], [-12.699, 2.538, 6.429], [-4.537, -1.643, 6.149], [-6.32, 3.152, 6.149], [-14.524, 5.474, 6.149], [-12.741, 0.679, 6.149], [-10.691, 6.73, 6.781], [-8.908, 1.935, 6.781], [-0.813, -0.092, 6.781], [-2.596, 4.704, 6.781], [-9.426, 0.166, 6.499], [-11.209, 4.961, 6.499], [-2.361, 0.91, 6.499], [-4.143, 5.705, 6.499], [-8.408, -1.944, 7.792], [-10.19, 2.851, 7.792], [-2.968, 3.173, 7.793], [-4.751, 7.968, 7.793], [-12.737, -3.861, 8.012], [-14.519, 0.934, 8.012], [-7.499, 1.798, 8.012], [-9.281, 6.593, 8.012], [-1.18, 2.362, 8.211], [-2.962, 7.157, 8.211], [-7.583, -0.162, 8.21], [-9.366, 4.633, 8.21], [-3.961, 1.321, 7.727], [-5.744, 6.116, 7.727], [-10.369, -1.19, 7.727], [-12.152, 3.605, 7.727], [-4.291, -0.567, 7.999], [-6.073, 4.228, 7.999], [-11.852, 0.025, 8.0], [-13.634, 4.82, 8.0], [-5.011, 1.967, 9.244], [-6.793, 6.762, 9.244], [-10.742, -2.364, 9.244], [-12.524, 2.431, 9.244], [-9.138, 0.026, 9.415], [-10.92, 4.821, 9.415], [-2.234, 1.204, 9.415], [-4.017, 5.999, 9.415], [-8.635, -3.21, 9.463], [-10.417, 1.586, 9.463], [-2.185, -0.812, 9.463], [-3.967, 3.983, 9.463], [-11.43, -4.249, 9.463], [-13.212, 0.546, 9.463], [-4.98, -1.851, 9.463], [-6.762, 2.944, 9.463], [-13.529, -1.327, 9.662], [-15.312, 3.468, 9.662], [-6.443, -0.639, 9.662], [-8.226, 4.156, 9.662], [-12.707, -3.634, 10.783], [-14.499, 1.143, 10.788], [-7.332, 1.657, 10.786], [-9.095, 6.437, 10.785], [-3.963, -0.821, 10.788], [-5.754, 3.977, 10.816], [-11.785, 0.421, 10.812], [-13.564, 5.243, 10.82], [-5.103, 0.774, 10.73], [-6.887, 5.592, 10.73], [-11.554, -1.53, 10.754], [-13.316, 3.307, 10.721], [-8.05, -0.25, 10.881], [-9.837, 4.546, 10.879], [-1.584, 2.105, 10.886], [-3.377, 6.92, 10.876], [-8.411, -2.124, 11.063], [-10.204, 2.666, 11.088], [-3.081, 3.318, 11.105], [-4.888, 8.094, 11.063], [-9.3, 0.38, 12.25], [-11.073, 5.169, 12.236], [-2.143, 0.84, 12.26], [-3.946, 5.654, 12.251], [-13.649, -1.584, 12.532], [-15.443, 3.317, 12.456], [-6.621, -0.55, 12.432], [-8.458, 4.186, 12.482], [-3.705, 9.618, 12.748], [-1.828, 4.831, 12.655], [-6.475, -2.471, 12.757], [-8.223, 2.275, 12.63], [-6.283, 8.522, 12.47], [-4.503, 3.763, 12.465], [-9.166, -3.342, 12.492], [-10.991, 1.416, 12.485], [-5.022, 1.803, 12.446], [-6.827, 6.566, 12.475], [-10.842, -2.23, 12.499], [-12.664, 2.545, 12.419], [-4.202, -0.692, 13.649], [-5.967, 4.13, 13.716], [-11.841, 0.16, 13.699], [-13.468, 4.937, 13.717], [-8.375, -2.263, 13.788], [-10.335, 2.48, 13.857], [-3.273, 3.442, 13.83], [-5.027, 8.228, 13.792], [-8.503, -0.332, 13.808], [-10.245, 4.361, 13.741], [-2.012, 2.006, 13.786], [-3.814, 6.734, 13.817], [-12.193, -1.788, 13.707], [-14.003, 3.034, 13.603], [-5.701, 0.564, 13.636], [-7.527, 5.319, 13.651], [-12.821, -3.519, 14.185], [-14.731, 1.343, 14.082], [-7.382, 1.32, 14.115], [-9.209, 6.06, 14.179], [-18.12, 5.63, 16.172], [-16.552, 3.22, 16.163], [-18.534, 10.434, 16.077], [-17.02, 8.04, 16.149], [-20.778, 5.65, 16.016], [-19.204, 3.227, 16.061], [-17.658, 0.837, 16.17], [-19.677, 8.048, 15.965], [-21.882, 3.258, 16.071], [-20.282, 0.815, 16.205], [-22.339, 8.046, 16.04], [-24.578, 3.13, 16.004], [-22.96, 0.828, 16.09], [-25.002, 8.027, 16.129], [-23.461, 5.61, 16.131], [-27.245, 3.207, 16.073], [-25.676, 0.751, 16.024], [-24.078, -1.632, 15.987], [-26.122, 5.598, 16.155], [-15.445, 5.594, 16.086], [-26.766, -1.585, 16.161], [-28.76, 5.586, 16.055], [-18.433, 7.176, 18.368], [-16.86, 4.756, 18.42], [-15.286, 2.358, 18.403], [-17.286, 9.573, 18.383], [-21.083, 7.161, 18.311], [-19.53, 4.764, 18.373], [-17.976, 2.354, 18.4], [-19.929, 9.535, 18.346], [-22.188, 4.766, 18.344], [-20.635, 2.383, 18.387], [-19.045, -0.071, 18.42], [-24.849, 4.704, 18.358], [-23.298, 2.364, 18.367], [-21.732, -0.044, 18.408], [-23.744, 7.138, 18.396], [-27.522, 4.747, 18.39], [-25.957, 2.321, 18.348], [-24.394, -0.049, 18.275], [-26.41, 7.151, 18.393], [-28.636, 2.355, 18.388], [-27.1, -0.02, 18.362], [-25.484, -2.452, 18.365], [-18.686, 8.684, 20.636], [-17.127, 6.287, 20.636], [-15.569, 3.889, 20.636], [-14.01, 1.492, 20.636], [-21.356, 8.684, 20.636], [-19.797, 6.287, 20.636], [-18.238, 3.889, 20.636], [-16.68, 1.492, 20.636], [-22.466, 6.287, 20.636], [-20.908, 3.889, 20.636], [-19.349, 1.492, 20.636], [-25.136, 6.287, 20.636], [-23.578, 3.889, 20.636], [-22.019, 1.492, 20.636], [-20.46, -0.906, 20.636], [-27.806, 6.287, 20.636], [-26.247, 3.889, 20.636], [-24.689, 1.492, 20.636], [-23.13, -0.906, 20.636], [-28.917, 3.889, 20.636], [-27.358, 1.492, 20.636], [-25.8, -0.906, 20.636], [-18.387, 5.488, 22.883], [-16.829, 3.09, 22.883], [-18.835, 10.283, 22.883], [-17.276, 7.885, 22.883], [-21.057, 5.488, 22.883], [-19.498, 3.09, 22.883], [-17.94, 0.692, 22.883], [-19.946, 7.885, 22.883], [-22.168, 3.09, 22.883], [-20.61, 0.692, 22.883], [-22.616, 7.885, 22.883], [-24.838, 3.09, 22.883], [-23.279, 0.692, 22.883], [-25.285, 7.885, 22.883], [-23.727, 5.488, 22.883], [-27.507, 3.09, 22.883], [-25.949, 0.692, 22.883], [-24.39, -1.705, 22.883], [-26.396, 5.488, 22.883], [-15.718, 5.488, 22.883], [-27.06, -1.705, 22.883], [-29.066, 5.488, 22.883]]}, "run_times": ["search of a film's placings with PET-MAD (208 atoms): 338 s on 16 vCPUs (AMD EPYC).", "r²SCAN+rVV10 relaxation of a slab, 5 runs (88 to 208 atoms): 68 to 855 s each on 16 vCPUs (AMD EPYC).", "r²SCAN+rVV10 levels of a slab (208 atoms): 233 s on 16 vCPUs (AMD EPYC)."]}